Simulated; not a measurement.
{"series": "Ions by the loss of Et from SnEt3X, in the gas", "what_changes": "the ligand X", "about": "These values are gathered from the members' own records, and the series may have further members that aren't given here. A pair of members is compared in the methods that have both. The methods disagree on it if two put it in opposite orders, each by more than any stated margin, and it's otherwise too close to tell if one is within that margin. Signs are counted likewise. A percentage is null where the mean size is within the margin. Agreement between methods doesn't show that they're right.", "quantities": [{"quantity": "the threshold at 0 K of dissociative attachment, with the electron on what is lost, in eV", "methods_and_checks": ["A threshold is the least energy that an electron has to bring for the parts at rest, with no barrier or resonance calculated, and a negative one means that the step gives out energy. Single points in PySCF, in a triple-zeta basis with diffuse functions (quadruple zeta for CCSD(T)), on ωB97X-D3(BJ) structures, with a shared spin–orbit shift and, unless the value is vertical, zero-point energy. A member may never have been made. Each ion has the lowest form that any start reached. Other isomers weren't searched for, and may lie lower. Thresholds of attachment aren't checked against measurements."], "members": [{"member": "e⁻ + SnHEt3 → SnHEt2 + C2H5⁻ (X = H)", "ωB97M-V": 2.99, "PBE0-D3(BJ)": 3.02, "r²SCAN-D4": 2.87, "B2GP-PLYP-D3(BJ)": 3.06, "CCSD(T)": 3.03}, {"member": "e⁻ + SnEt4 → SnEt3 + C2H5⁻ (X = Et)", "ωB97M-V": 3.01, "PBE0-D3(BJ)": 3.03, "r²SCAN-D4": 2.87, "B2GP-PLYP-D3(BJ)": 3.07, "CCSD(T)": 3.04}, {"member": "e⁻ + SnEt3Cl → SnEt2Cl + C2H5⁻ (X = Cl)", "ωB97M-V": 2.99, "PBE0-D3(BJ)": 3.0, "r²SCAN-D4": 2.84, "B2GP-PLYP-D3(BJ)": 3.05}], "agreement": {"margin": 0.05, "all methods": {"on_each_member's_sign": {"agree": 3, "disagree": 0}, "on_each_pair's_order": {"agree": 0, "disagree": 0, "too_close_to_tell": 3}}, "PBE0-D3(BJ) against ωB97M-V": {"on_each_member's_sign": {"agree": 3, "disagree": 0}, "on_each_pair's_order": {"agree": 0, "disagree": 0, "too_close_to_tell": 3}, "mean_difference": 0.02, "mean_absolute_difference_as_percent_of_the_mean_size": 0.7, "mean_absolute_difference_in_changes_between_members_as_percent_of_their_mean_size": null}, "r²SCAN-D4 against ωB97M-V": {"on_each_member's_sign": {"agree": 3, "disagree": 0}, "on_each_pair's_order": {"agree": 0, "disagree": 0, "too_close_to_tell": 3}, "mean_difference": -0.137, "mean_absolute_difference_as_percent_of_the_mean_size": 4.6, "mean_absolute_difference_in_changes_between_members_as_percent_of_their_mean_size": null}, "B2GP-PLYP-D3(BJ) against ωB97M-V": {"on_each_member's_sign": {"agree": 3, "disagree": 0}, "on_each_pair's_order": {"agree": 0, "disagree": 0, "too_close_to_tell": 3}, "mean_difference": 0.0633, "mean_absolute_difference_as_percent_of_the_mean_size": 2.1, "mean_absolute_difference_in_changes_between_members_as_percent_of_their_mean_size": null}, "CCSD(T) against ωB97M-V": {"on_each_member's_sign": {"agree": 2, "disagree": 0}, "on_each_pair's_order": {"agree": 0, "disagree": 0, "too_close_to_tell": 1}, "mean_difference": 0.035, "mean_absolute_difference_as_percent_of_the_mean_size": 1.2, "mean_absolute_difference_in_changes_between_members_as_percent_of_their_mean_size": null}}}, {"quantity": "the threshold at 0 K of dissociative ionisation, in eV", "methods_and_checks": ["A threshold is the least energy that an electron has to bring for the parts at rest, with no barrier or resonance calculated, and a negative one means that the step gives out energy. Single points in PySCF, in a triple-zeta basis with diffuse functions (quadruple zeta for CCSD(T)), on ωB97X-D3(BJ) structures, with a shared spin–orbit shift and, unless the value is vertical, zero-point energy. A member may never have been made. Each ion has the lowest form that any start reached. Other isomers weren't searched for, and may lie lower. The check that follows covers only the members that are marked as within it. On 16 measured thresholds of dissociative ionisation (of halomethanes, three hydrides and three carbonyls), ωB97M-V is off by a mean of 0.25 eV (2.1%), which passes the limit of 3% that was set beforehand, as do its trends."], "members": [{"member": "e⁻ + SnHEt3 → SnHEt2⁺ + C2H5 + 2 e⁻ (X = H)", "ωB97M-V": 9.24, "PBE0-D3(BJ)": 9.11, "r²SCAN-D4": 9.02, "B2GP-PLYP-D3(BJ)": 9.19, "CCSD(T)": 9.35}, {"member": "e⁻ + SnEt4 → SnEt3⁺ + C2H5 + 2 e⁻ (X = Et)", "ωB97M-V": 8.88, "PBE0-D3(BJ)": 8.72, "r²SCAN-D4": 8.61, "B2GP-PLYP-D3(BJ)": 8.81, "CCSD(T)": 8.98}, {"member": "e⁻ + SnEt3Cl → SnEt2Cl⁺ + C2H5 + 2 e⁻ (X = Cl)", "ωB97M-V": 9.5, "PBE0-D3(BJ)": 9.34, "r²SCAN-D4": 9.2, "B2GP-PLYP-D3(BJ)": 9.43}], "agreement": {"margin": 0.05, "all methods": {"on_each_member's_sign": {"agree": 3, "disagree": 0}, "on_each_pair's_order": {"agree": 3, "disagree": 0}}, "PBE0-D3(BJ) against ωB97M-V": {"on_each_member's_sign": {"agree": 3, "disagree": 0}, "on_each_pair's_order": {"agree": 3, "disagree": 0}, "mean_difference": -0.15, "mean_absolute_difference_as_percent_of_the_mean_size": 1.6, "mean_absolute_difference_in_changes_between_members_as_percent_of_their_mean_size": 4.8}, "r²SCAN-D4 against ωB97M-V": {"on_each_member's_sign": {"agree": 3, "disagree": 0}, "on_each_pair's_order": {"agree": 3, "disagree": 0}, "mean_difference": -0.263, "mean_absolute_difference_as_percent_of_the_mean_size": 2.9, "mean_absolute_difference_in_changes_between_members_as_percent_of_their_mean_size": 12.9}, "B2GP-PLYP-D3(BJ) against ωB97M-V": {"on_each_member's_sign": {"agree": 3, "disagree": 0}, "on_each_pair's_order": {"agree": 3, "disagree": 0}, "mean_difference": -0.0633, "mean_absolute_difference_as_percent_of_the_mean_size": 0.7, "mean_absolute_difference_in_changes_between_members_as_percent_of_their_mean_size": 3.2}, "CCSD(T) against ωB97M-V": {"on_each_member's_sign": {"agree": 2, "disagree": 0}, "on_each_pair's_order": {"agree": 1, "disagree": 0}, "mean_difference": 0.105, "mean_absolute_difference_as_percent_of_the_mean_size": 1.2, "mean_absolute_difference_in_changes_between_members_as_percent_of_their_mean_size": 2.8}}}, {"quantity": "the threshold at 0 K of dissociative attachment, with the electron on what remains, in eV", "methods_and_checks": ["A threshold is the least energy that an electron has to bring for the parts at rest, with no barrier or resonance calculated, and a negative one means that the step gives out energy. Single points in PySCF, in a triple-zeta basis with diffuse functions (quadruple zeta for CCSD(T)), on ωB97X-D3(BJ) structures, with a shared spin–orbit shift and, unless the value is vertical, zero-point energy. A member may never have been made. Each ion has the lowest form that any start reached. Other isomers weren't searched for, and may lie lower. Thresholds of attachment aren't checked against measurements."], "members": [{"member": "e⁻ + SnHEt3 → SnHEt2⁻ + C2H5 (X = H)", "ωB97M-V": 1.09, "PBE0-D3(BJ)": 1.06, "r²SCAN-D4": 0.82, "B2GP-PLYP-D3(BJ)": 1.08, "CCSD(T)": 1.09}, {"member": "e⁻ + SnEt4 → SnEt3⁻ + C2H5 (X = Et)", "ωB97M-V": 1.15, "PBE0-D3(BJ)": 1.13, "r²SCAN-D4": 0.87, "B2GP-PLYP-D3(BJ)": 1.13, "CCSD(T)": 1.14}, {"member": "e⁻ + SnEt3Cl → SnEt2Cl⁻ + C2H5 (X = Cl)", "ωB97M-V": 0.44, "PBE0-D3(BJ)": 0.44, "r²SCAN-D4": 0.21, "B2GP-PLYP-D3(BJ)": 0.42}], "agreement": {"margin": 0.05, "all methods": {"on_each_member's_sign": {"agree": 3, "disagree": 0}, "on_each_pair's_order": {"agree": 2, "disagree": 0, "too_close_to_tell": 1}}, "PBE0-D3(BJ) against ωB97M-V": {"on_each_member's_sign": {"agree": 3, "disagree": 0}, "on_each_pair's_order": {"agree": 3, "disagree": 0}, "mean_difference": -0.0167, "mean_absolute_difference_as_percent_of_the_mean_size": 1.9, "mean_absolute_difference_in_changes_between_members_as_percent_of_their_mean_size": 4.2}, "r²SCAN-D4 against ωB97M-V": {"on_each_member's_sign": {"agree": 3, "disagree": 0}, "on_each_pair's_order": {"agree": 2, "disagree": 0, "too_close_to_tell": 1}, "mean_difference": -0.26, "mean_absolute_difference_as_percent_of_the_mean_size": 29.1, "mean_absolute_difference_in_changes_between_members_as_percent_of_their_mean_size": 7.0}, "B2GP-PLYP-D3(BJ) against ωB97M-V": {"on_each_member's_sign": {"agree": 3, "disagree": 0}, "on_each_pair's_order": {"agree": 2, "disagree": 0, "too_close_to_tell": 1}, "mean_difference": -0.0167, "mean_absolute_difference_as_percent_of_the_mean_size": 1.9, "mean_absolute_difference_in_changes_between_members_as_percent_of_their_mean_size": 1.4}, "CCSD(T) against ωB97M-V": {"on_each_member's_sign": {"agree": 2, "disagree": 0}, "on_each_pair's_order": {"agree": 0, "disagree": 0, "too_close_to_tell": 1}, "mean_difference": -0.005, "mean_absolute_difference_as_percent_of_the_mean_size": 0.4, "mean_absolute_difference_in_changes_between_members_as_percent_of_their_mean_size": 16.7}}}]}